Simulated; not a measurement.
{"formula": "Fe2P", "space_group": "P-62m", "property": "the elastic constants, and the bulk, shear and Young's moduli", "method": {"name": "small strains, starting from the crystal as relaxed in r²SCAN", "program": "VASP 6.6.1", "run_in": "r²SCAN", "as_run": ["VASP strained the relaxed crystal, in r²SCAN."], "in_general": "The cell is strained slightly along each independent direction, its atoms are relaxed, and the elastic constants are read from the stresses, in the ground state's own method and magnetic order. The moduli are Hill's means for a dense polycrystal at 0 K. They say how a perfect crystal gives at first, and nothing of when it yields or breaks. Our DFT code, VASP or ABINIT gives the forces and stresses, and our own scripts fit the constants to them. Outside our DFT code they also relax the atoms, and they correct VASP's stress for its cutoff."}, "notes": ["VASP strained the relaxed crystal, in r²SCAN."], "structure": {"cell": {"a": 5.78, "c": 3.4}, "sites": [["Fe", "3f", 0.4133, 0, 0], ["Fe", "3g", 0.743, 0, 0.5], ["P", "1a", 0, 0, 0], ["P", "2d", "1/3", "2/3", 0.5]], "relaxed_in": "r²SCAN", "starting_structure": "a measured one from the Crystallography Open Database"}, "values": {"bulk_modulus_in_GPa": 227, "shear_modulus_in_GPa": 117, "Young's_modulus_in_GPa": 300}, "notes_on_the_results": {"notes": ["Elastic constants in GPa (atoms relaxed under strains of about 2%, x along a and y in the plane of a and b): C₁₁ = 387, C₁₂ = 157, C₁₃ = 153, C₃₃ = 343, C₄₄ = 128.", "A polycrystal, by Hill's mean: bulk modulus 227 GPa, shear modulus 117 GPa, Young's modulus 300 GPa, Poisson's ratio 0.28."]}, "run_times": {"this_calculation": ["The learned potential PET-OMat, finite-difference Hessian to precondition DFT's relaxation, 5 runs (9 atoms): 13 to 14 s each on 4 vCPUs (AMD EPYC), summing to 66 s.", "VASP, r²SCAN relaxation in a fixed cell for the elastic constants, 3 runs (9 atoms, 1,700 k-points, spin-polarised, 3 steps): 22 to 29 min each on 16 vCPUs (AMD EPYC), summing to 76 min.", "VASP, r²SCAN relaxation in a fixed cell for the elastic constants, 2 runs (9 atoms, 1,700 k-points, spin-polarised, 4 steps): 79 to 85 min each on 32 vCPUs (AMD EPYC).", "Together these used 108 vCPU-hours."]}}